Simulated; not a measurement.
{"formula": "V5O9", "space_group": "P-1", "property": "relaxed structure and ground state", "method": {"name": "optB86b-vdW", "program": "VASP 6.6.1", "in_general": "The crystal is relaxed with density functional theory in VASP, a plane-wave PAW code, using optB86b-vdW, a nonlocal van der Waals functional, with spin. DFT starts from a learned potential's guess (PET-MAD or PET-OMat) where that lies near the starting structure, and from the starting structure too where the guess goes far. A few collinear magnetic orders are tried wherever a moment survives, and the relaxation keeps the starting symmetry unless such an order lowers it. All this is at 0 K, for perfectly ordered crystals, without zero-point energy, spin–orbit coupling or a Hubbard U. VASP gives the energies, forces and stresses, and our own optimiser moves the atoms and the cell, with the stress corrected for the finite cutoff.", "caveats": ["This functional's exchange is a GGA's, which makes a magnetic insulator's gap far too narrow, or closes it. In our test rev-vdW-DF2 gave NiCl₂ 1.0 eV, where HSE06 gave 4.2.", "The ground state's runs didn't search the filling of the open d or f shell, so a state of lower energy, perhaps with a gap, may have been missed."]}, "notes": ["This functional's exchange is a GGA's, which makes a magnetic insulator's gap far too narrow, or closes it. In our test rev-vdW-DF2 gave NiCl₂ 1.0 eV, where HSE06 gave 4.2."], "structure": {"cell": {"a": 5.464, "b": 7.009, "c": 8.353, "alpha": 69.2, "beta": 75.22, "gamma": 70.88}, "sites": [["V", "1a", 0, 0, 0], ["V", "1c", 0, 0.5, 0], ["V", "2i", 0.2835, 0.1718, 0.5798], ["V", "2i", 0.2801, 0.6747, 0.5754], ["V", "2i", 0.3413, 0.6654, 0.205], ["V", "2i", 0.3451, 0.1611, 0.2056], ["O", "2i", 0.027, 0.6874, 0.7598], ["O", "2i", 0.0635, 0.7033, 0.4191], ["O", "2i", 0.0865, 0.6934, 0.0792], ["O", "2i", 0.2603, 0.9654, 0.1379], ["O", "2i", 0.2839, 0.9895, 0.8003], ["O", "2i", 0.3087, 0.9706, 0.4592], ["O", "2i", 0.3752, 0.35, 0.978], ["O", "2i", 0.4089, 0.3507, 0.3224], ["O", "2i", 0.4134, 0.3666, 0.6346]], "relaxed_in": "optB86b-vdW", "starting_structure": "a measured one from the Crystallography Open Database", "before_relaxation": {"space_group": "P-1", "cell": {"a": 5.472, "b": 7.002, "c": 8.352, "alpha": 69.5, "beta": 75.09, "gamma": 71.01}, "sites": [["V", "1a", 0, 0, 0], ["V", "1c", 0, 0.5, 0], ["V", "2i", 0.2776, 0.1763, 0.5753], ["V", "2i", 0.2829, 0.6731, 0.5795], ["V", "2i", 0.3466, 0.6634, 0.203], ["V", "2i", 0.35, 0.1549, 0.208], ["O", "2i", 0.0272, 0.6879, 0.7593], ["O", "2i", 0.063, 0.7005, 0.4184], ["O", "2i", 0.085, 0.6939, 0.0793], ["O", "2i", 0.2566, 0.9657, 0.1373], ["O", "2i", 0.2822, 0.9892, 0.8004], ["O", "2i", 0.3109, 0.9667, 0.4596], ["O", "2i", 0.3743, 0.3509, 0.977], ["O", "2i", 0.4056, 0.3499, 0.3226], ["O", "2i", 0.4173, 0.3655, 0.6333]]}}, "values": {"volume_Å3_per_atom": 9.96, "density_g_per_cm3": 4.75, "formation_energy_eV_per_atom": -2.535, "band_gap_eV": 0.0, "magnetic_order": "ferromagnetic", "net_spin_moment_μB_per_formula_unit": 7.0, "largest_atomic_spin_moment_μB": 1.21}, "measured": ["Measured at an unlisted temperature: a = 5.472 Å, b = 7.002 Å, c = 8.352 Å, α = 69.50°, β = 75.09° and γ = 71.01° (Journal of Solid State Chemistry, 1991; COD 1008536). The relaxed volume is 0.2% smaller. In the measured cell, the relaxed fractional coordinates put every atom within 0.06 Å of its measured place."], "notes_on_the_results": {"notes": ["Relaxed V₅O₉: space group P-1, 28 atoms in the primitive cell, 9.96 Å³ per atom, 4.75 g/cm³", "Neighbours: V1, V2, V3, V4, V5 and V6 have 6 O at 1.80 to 2.14 Å [VO₆ octahedron, uneven bonds, angles 77 to 105°]. O1, O2, O3, O4, O5 and O7 have 3 V at 1.80 to 2.06 Å. O6 and O9 have 4 V at 1.95 to 2.12 Å. O8 has 4 V (2 at 2.02, 1 at 2.06 and 1 at 2.14 Å). The shortest V–V distance is 2.76 Å.", "Formation energy: −2.535 eV per atom, from bcc V (space group Im-3m) and O₂ molecules.", "Magnetism: ferromagnetic, with a net moment of 7.00 μB per formula unit (μ₀M = 0.585 T). The moments within atomic spheres, whose radii are about 0.4 of each atom's shortest bond and so grow with it, are V1 1.18, V2 1.21, V3 0.97, V4 1.05, V5 1.08, V6 1.15, O1 −0.08, O2 −0.06, O3 −0.06, O4 −0.08, O5 −0.06, O7 −0.06 μB.", "This is the lowest state found from 25 collinear starts. On the structure relaxed from parallel spins, rougher runs with fewer k-points give the states these energies in meV per V, by the share of pairs that are opposed: parallel, 0; all of V3–V4 at 2.76 Å, none of V3–V6 at 2.93 Å, none of V4–V5 at 2.99 Å, none of V2–V4 at 3.43 Å, none of V4–V6 at 3.47 Å and none of V2–V5 at 3.57 Å, +27; none of V3–V4 at 2.76 Å, all of V3–V6 at 2.93 Å, none of V4–V5 at 2.99 Å, none of V2–V4 at 3.43 Å, none of V4–V6 at 3.47 Å and none of V2–V5 at 3.57 Å, +38. With each relaxed and with the full k-points, the best other state lies 23 meV per V higher. The list leaves out further states, from +42 up.", "Band gap (optB86b-vdW): none, so it is a metal. The density of states at the Fermi level, averaged over about 0.1 eV, is 0.49 per eV per atom. Its spin polarisation is 100%, in favour of the majority spin. It is a half-metal: the minority spin has a gap of 2.68 eV, with the Fermi level 2.51 eV above the gap's lower edge."]}, "run_times": {"this_calculation": ["The learned potential PET-OMat, first guess at the structure, which DFT may not use (28 atoms): 11 s on 4 vCPUs (AMD EPYC).", "VASP, optB86b-vdW single point, 34 runs: from 4.1 min (28 atoms, 18 k-points, spin-polarised, light settings) to 5.8 h (56 atoms, 96 k-points, spin-polarised) on 32 vCPUs, summing to 34 h.", "The learned potential PET-OMat, finite-difference Hessian to precondition DFT's relaxation, 4 runs: from 16 s (28 atoms) to 21 s (56 atoms) on 4 vCPUs (AMD EPYC), summing to 77 s.", "VASP, optB86b-vdW relaxation, 5 runs (spin-polarised): from 82 min (28 atoms, 90 k-points, 7 steps) to 9.6 h (56 atoms, 96 k-points, 5 steps) on 32 vCPUs, summing to 28 h.", "VASP, optB86b-vdW single point with band energies (28 atoms, 192 k-points, bands at 304 k-points, spin-polarised): 91 min on 32 vCPUs (AMD EPYC).", "Together these used 2027 vCPU-hours."]}}